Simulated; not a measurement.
{"formula": "Sr6Rh2Au", "space_group": "P-31m", "property": "electric field gradients and quadrupole couplings", "method": {"name": "r²SCAN", "program": "dft", "known_error": "These runs use's own PAW data, which differ from the ground state's."}, "notes": ["The gradients are for atoms at rest. Vzz is the tensor's principal value of largest size. A coupling is the size of eQVzz/h, for the isotope's tabulated quadrupole moment Q (Stone, IAEA, INDC(NDS)-0833, 2021).", "Spin–orbit coupling is left out, which can move the gradients at and beside Au. In our tests it moved some heavy elements' by next to nothing, and Bi's in Bi₂Se₃ by over half."], "caution": "Some of these results are doubtful; see the notes after them.", "structure": {"cell": {"a": 7.41, "c": 7.168}, "sites": [["Sr", "6k", 0.3441, 0, 0.2317], ["Rh", "2c", "1/3", "2/3", 0], ["Au", "1b", 0, 0, 0.5]], "relaxed_in": "r²SCAN", "starting_structure": "a calculated one from the Alexandria database"}, "values": {"sites": {"Sr": {"Vzz_1e21_V_per_m2": 4.5, "asymmetry": 0.76, "isotope": "87Sr", "quadrupole_coupling_size_MHz": 33.2, "highest_NQR_line_MHz": 5.26}, "Rh": {"Vzz_1e21_V_per_m2": -0.38, "asymmetry": 0.0}, "Au": {"Vzz_1e21_V_per_m2": -1.14, "asymmetry": 0.0, "Vzz_axis": "along c", "isotope": "197Au", "quadrupole_coupling_size_MHz": 15.0, "highest_NQR_line_MHz": 7.52}}}, "ground_state": {"method": "r²SCAN", "program": "dft", "energy_above_hull_meV_per_atom": 42, "magnetic_order": "none"}, "notes_on_the_results": {"notes": ["By Löwdin's projections in the DFT code, Au's d orbitals hold 9.72 electrons, and dxy + dx²−y² − (dxz + dyz)/2 − dz² is +0.01, with z along the axis of Vzz. These counts move charge from anions to cations, so they compare only between sites with like neighbours, and to about 0.03 electron. A positive imbalance makes Vzz more positive, but uneven p orbitals, which aren't counted, often outweigh it.", "The gradient at Au is less sure than the known error says. Those of linear gold(I) were 11 to 38% too small, and those of square-planar gold(III) up to 1.9 mm/s off, most of all where the measured one is near zero.", "At Sr and Rh, a coarser mesh of k-points may change the gradient by up to a quarter, or by 0.04 × 10²¹ V/m² where it is small."]}, "run_times": {"this_property": ["r²SCAN single point with electric field gradients (9 atoms, 1,452 k-points): 3.0 min on 4 vCPUs (Intel Xeon).", "r²SCAN single point with electric field gradients on a coarser k-mesh as a check (9 atoms, 9×9×9 k-mesh): 94 s on 4 vCPUs (Intel Xeon).", "r²SCAN single point (9 atoms, 7×7×7 k-mesh): 25 s on 4 vCPUs (AMD EPYC).", "Together these used 20 vCPU-minutes."]}}